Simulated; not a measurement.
{"formula": "Ru2PdPt9", "space_group": "P4/mmm", "property": "magnetocrystalline anisotropy and orbital moments", "method": {"name": "r²SCAN with spin–orbit coupling, in the projected form, by second variation, summed by tetrahedra", "program": "dft", "known_error": "On 20 ferromagnetic metals in our tests, given their measured structures and orders, it had the measured easy direction for 16 and the anisotropy constant within a factor of two for 10, but another order can reverse its sign. r²SCAN has no unique form for spins that can tilt. On 60 random magnets with small cells, in the DFT code but with smearing, older PAW data and coarser k-meshes, the spin–orbit part in its multicollinear form, which we trust less, differed from the projected form's by a median of 21%, and had the other sign for 6. In the projected form, second variation came within 10% of self-consistent runs for 56 of the 58 of those that had both."}, "notes": ["In the calculated order, spins are opposed in half of the Ru–Ru pairs at 3.92 Å and in all at 3.98 Å. The real crystal's pattern can be another.", "With so heavy an element, second variation can be a third off a self-consistent result.", "The anisotropy is for 0 K, and includes the dipolar energy. We haven't tested the orbital moments against measurements.", "An element's sites are numbered as they come in the structure.", "The remaining notes are on the crystal's structure and ground state.", "The magnetic orders were compared without spin–orbit coupling, which is strong on Ru, and can change which is lowest.", "r²SCAN can give a metal moments that are too large, or that the real one lacks, and can choose the wrong order."], "structure": {"cell": {"a": 3.924, "c": 11.774}, "sites": [["Ru", "2g", 0, 0, 0.3311], ["Pd", "1a", 0, 0, 0], ["Pt", "1c", 0.5, 0.5, 0], ["Pt", "2e", 0, 0.5, 0.5], ["Pt", "2h", 0.5, 0.5, 0.3349], ["Pt", "4i", 0, 0.5, 0.1697]], "relaxed_in": "r²SCAN", "starting_structure": "a calculated one from the Alexandria database"}, "values": {"anisotropy_constant_MJ_per_m3": 3.03, "anisotropy_energy_meV_per_magnetic_atom": 1.7, "easy_axis": "a", "hard_axis": "b", "direction_is_clear_of_the_k_point_error": true, "orbital_moments_μB": {"spins along a": {"Ru": 0.097, "Pt4": 0.005}, "spins along c": {"Ru": 0.094, "Pt4": 0.004}}}, "ground_state": {"method": "r²SCAN", "program": "dft", "energy_above_hull_meV_per_atom": 27, "magnetic_order": "antiferromagnetic"}, "notes_on_the_results": {"notes": ["Spin–orbit coupling is added to the collinear state by second variation. In r²SCAN the spin moments within atomic spheres are Ru ±1.93; Pt4 ±0.13 and 0.00 μB.", "The easiest direction is a. Spins along c cost 1.71 meV per magnetic atom more, and along b, the hardest, 2.59. The barrier between the first two is K = 3.03 MJ/m³, to within about 0.10 from the k-points and how they are summed. The order has less symmetry than the crystal, and this is for the domain whose spins are reversed by the shortest step along b and kept by that along a.", "In meV per magnetic atom, the energy along c less that along a is made of +1.81 from spin–orbit coupling in second variation with smearing, −0.11 from removing the smearing and +0.01 from the dipolar fields between the atoms (without a sample's shape). Half the change in each element's spin–orbit energy is Ru +0.11, Pd −0.04, Pt +1.96. That splits what two elements cause together equally between them, and would add up to the first part if second order were exact.", "Orbital moments are means over a site's atoms, projected on orthogonalised (Löwdin) atomic orbitals, in second variation, and positive where parallel to the atom's spin.", "The dipolar part is summed over the spin density of the run without spin–orbit coupling. It leaves out each atom's field on itself, taking an atom to be all the points that lie nearest to it.", "In its projected form, r²SCAN sees the spin density only along the direction that is being tested, so a tilt of the spins away from that direction has no exchange field.", "The finest k-mesh has 4,050 points. The directions' energies are summed on it by tetrahedra, which have no smearing but converge more slowly with the k-mesh. The density, the spin and orbital moments and the elements' shares have a Gaussian smearing of 0.1 eV. The PAW data and the cutoff, of 627 eV, are the defaults of the DFT code."]}, "run_times": {"this_property": ["r²SCAN single point (24 atoms, 150 k-points, spin-polarised): 42 s on 16 vCPUs (Intel Xeon).", "NumPy and SciPy, dipolar sum over the spin density: 10 s on 16 vCPUs (Intel Xeon).", "r²SCAN single point with force-theorem magnetic anisotropy, continued from the converged state, 2 runs (24 atoms, 150 k-points, spin-polarised): 9.1 min (1,200-point k-mesh for the non-self-consistent bands) and 25 min (4,050-point k-mesh for the non-self-consistent bands) on 16 vCPUs (Intel Xeon).", "Together these used 9.3 vCPU-hours."]}}